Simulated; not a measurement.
{"formula": "Rh2MnSi", "space_group": "P4/mmm", "property": "magnetic ground state among collinear orders", "method": {"name": "r²SCAN", "program": "dft", "known_error": "On metals of V to Ni other than oxides and halides in our tests, it told rightly whether a magnet has a net moment or is an antiferromagnet in 82 of 96, made strong magnets' net moments 14% too large on average, and gave moments to 13 of 22 that have no magnetic order. Its competing phases and elements may have used any of our builds. Put on one zero, their energies agreed within 0.13 meV per atom in nine of ten, but about one magnetic run in fifty ended in another state."}, "notes": ["The moments are spins alone, and a site's is that within a sphere whose radius is about 0.4 of its atom's shortest bond.", "The polarisation is averaged over about 0.1 eV.", "Moments that are too large can reverse the polarisation's sign, as they do in iron.", "In our tests r²SCAN made most magnetic metals' net moments too large, a few by over half. A weak moment can be several times too large, and even a large one may not be real."], "caution": "Some of these results are doubtful; see the notes after them.", "values": {"magnetic_order": "ferromagnetic", "kind_of_order_is_decided_in_this_method": true, "net_moment_μB_per_formula_unit": 4.93, "magnetisation_T": 1.08, "site_moments_μB": {"Rh": 0.51, "Mn": 3.89}, "spin_polarisation_at_fermi_level_percent": 50, "list_of_orders": [{"order": "parallel spins", "energy_meV_per_magnetic_atom": 0}, {"order": "spins opposed in none of the Mn–Mn pairs at 3.08 Å and 1/4 at 4.15 Å", "energy_meV_per_magnetic_atom": 41}, {"order": "spins opposed in none of the Mn–Mn pairs at 3.08 Å and all at 4.15 Å", "energy_meV_per_magnetic_atom": 43}, {"order": "spins opposed in half of the Mn–Mn pairs at 3.08 Å and none at 4.15 Å", "energy_meV_per_magnetic_atom": 47}, {"order": "spins opposed in all of the Mn–Mn pairs at 3.08 Å and none at 4.15 Å", "energy_meV_per_magnetic_atom": 50}]}, "structure": {"cell": {"a": 4.157, "c": 3.067}, "sites": [["Rh", "2e", 0, 0.5, 0.5], ["Mn", "1a", 0, 0, 0], ["Si", "1c", 0.5, 0.5, 0]], "relaxed_in": "r²SCAN", "starting_structure": "a calculated one from the Open Quantum Materials Database"}, "ground_state": {"method": "r²SCAN", "program": "dft", "energy_above_hull_meV_per_atom": 78}, "notes_on_the_results": {"notes": ["By their coarse meshes of k-points, the list's energies can be several meV off.", "The crystal lies 78 meV per atom above another structure of this formula, one from the Materials Project in space group Fm-3m.", "This is the lowest state found from 11 collinear starts. The list's distances and energies, per Mn, are from rougher runs with fewer k-points, on the structure relaxed from parallel spins. With the two compared states relaxed and with the full k-points, the best other state (spins opposed in all of the pairs at 3.08 Å and none at 4.15 Å) lies 22 meV per Mn higher. The list leaves out further states, from +61 up.", "The best other state, which lay at +50 meV per Mn in the rougher runs, has relaxed into a structure that differs from the ground state's by a strain of up to 3.8%. A start with parallel spins that is relaxed from there reaches no clearly lower form."]}}